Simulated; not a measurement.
{"formula": "WCoB", "space_group": "Pnma", "property": "orbital make-up of the electronic states", "method": {"name": "r²SCAN, with Löwdin's projections of the states", "program": "our DFT code", "known_error": "In our tests on 61 crystals, our DFT code and VASP agreed within 0.05 eV on a centre and 1 point on a share nine times in ten, but another choice of orbitals often changes a share by 10 to 60% of itself, and typically moves a centre by 0.1 eV, or by 0.3 for an early metal's d and 0.7 for a metal's p."}, "notes": ["Our DFT code projects the states on free atoms' orbitals, made orthogonal by Löwdin's method, and our own script averages over energy, so counts and shares are approximate.", "A shell's centre is the mean energy of the middle 80% of its filled states, over all its element's atoms, and its marks are the means around their 10% and 90% points. Its count includes its share of the bonds, so a formally empty shell has one too.", "Energies are from the Fermi level, and states are counted down to −12 eV, or −17 for W 5d and B 2p. A shell may have gaps between its marks, so its centre is a mean and needn't be a level. Weight in a distant band can pull a mark far out, and the centre too.", "Densities of states are of both spins, and are converged to about 5%, except beside narrow peaks and in dips. Those at the Fermi level are averaged over about 0.1 eV, so beside a steep edge they take in its tail.", "The rest of the states lies in shells that aren't named, such as most elements' outer s, or in no orbital, as between the atoms. Most metals' empty p shells aren't projected on, so their neighbours' counts and shares take in part of that weight.", "These states are calculated without spin–orbit coupling, which would split W 5d."], "values": {"filled_shells": {"W 5d": {"electrons_per_atom": 4.9, "centre_eV": -3.82, "lower_mark_eV": -7.7, "upper_mark_eV": -0.9}, "Co 3d": {"electrons_per_atom": 7.8, "centre_eV": -2.45, "lower_mark_eV": -5.1, "upper_mark_eV": -0.7}, "B 2p": {"electrons_per_atom": 2.7, "centre_eV": -4.67, "lower_mark_eV": -7.3, "upper_mark_eV": -2.0}}, "states_at_the_fermi_level_per_eV_per_atom": 0.2, "mean_states_per_eV_per_atom_in_ranges_from_the_fermi_level": {"−1.5 to 0 eV": 0.87, "−0.3 to 0 eV": 0.33, "0 to 0.3 eV": 0.3, "0 to 1.5 eV": 0.52}, "shares_at_the_fermi_level_percent": {"Co 3d": 56, "W 5d": 35, "B 2p": 6, "the rest": 3}, "states_at_the_fermi_level_per_eV_per_atom_of_its_element": {"W 5d": 0.21, "Co 3d": 0.33, "B 2p": 0.033}}, "structure": {"cell": {"a": 5.696, "b": 3.232, "c": 6.572}, "sites": [["W", "4c", 0.027, 0.25, 0.1748], ["Co", "4c", 0.1425, 0.25, 0.5583], ["B", "4c", 0.2707, 0.25, 0.8748]], "relaxed_in": "r²SCAN", "starting_structure": "a measured one from the Crystallography Open Database"}, "ground_state": {"method": "r²SCAN", "program": "our DFT code", "energy_above_hull_meV_per_atom": 0, "magnetic_order": "none"}, "notes_on_the_results": {"notes": ["Within 1.5 eV of the Fermi level the density of states, per eV and atom and averaged over about 0.1 eV, is highest (1.42) at −1.30 eV. It stays above half of that from −1.48 to −0.48 eV. Within 1.5 eV of the Fermi level it is lowest (0.20) at the Fermi level."]}, "run_times": {"this_property": ["Our DFT code, r²SCAN single point with density of states (12 atoms, 396 k-points, 2,400-point k-mesh for the density of states): 27 s on 16 vCPUs (AMD EPYC)."]}}